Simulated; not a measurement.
{"formula": "MgPdAu4", "space_group": "C2/m", "property": "plasma frequency and Fermi velocity", "method": {"name": "r²SCAN", "program": "The DFT code and BoltzTraP2 26.3.1", "known_error": "In our tests on 28 metals, its plasma frequencies missed the measured ones by 13% in the median and were mostly too high, most of all in the magnets Fe and FeSn, at 1.7 and 2.6 times the measured."}, "notes": ["BoltzTraP2 interpolated the bands from 1567 irreducible k-points. The sums over the Fermi surface are at 300 K, without spin–orbit coupling. The plasma frequency is Drude's, unscreened. All electrons are taken to have one mean free path λ, which isn't calculated. Correlations that make electrons heavier are left out."], "structure": {"cell": {"a": 4.982, "b": 8.723, "c": 4.95, "beta": 109.61}, "sites": [["Mg", "2a", 0, 0, 0], ["Pd", "2d", 0, 0.5, 0.5], ["Au", "4g", 0, 0.3359, 0], ["Au", "4h", 0, 0.1641, 0.5]], "relaxed_in": "r²SCAN", "starting_structure": "a calculated one from the Alexandria database"}, "values": {"plasma_frequency_eV": 6.55, "rms_fermi_velocity_1e5_m_per_s": 9.88, "resistivity_times_mean_free_path_1e-16_ohm_m2": 11.6, "lowest_plasma_frequency_eV": 6.45, "highest_plasma_frequency_eV": 6.7, "resistivity_times_mean_free_path_along_best_axis_1e-16_ohm_m2": 10.9, "resistivity_times_mean_free_path_along_worst_axis_1e-16_ohm_m2": 12.3}, "ground_state": {"method": "r²SCAN", "program": "dft", "energy_above_hull_meV_per_atom": 28, "magnetic_order": "none"}, "notes_on_the_results": {"notes": ["The plasma frequency is 6.70 eV at 18° from a, 6.49 along b and 6.45 at 18° from the normal to the ab plane, with a root mean square of 6.55. On their own k-mesh, these sums have 0.28 states per eV and atom at the Fermi level.", "The resistivity times λ is 10.9 × 10⁻¹⁶ Ω m² at 18° from a, 11.8 along b and 12.3 at 18° from the normal to the ab plane, with a harmonic mean of 11.6."]}, "run_times": {"this_property": ["r²SCAN single point with band energies, 5 runs (6 atoms, 8×8×8 k-mesh): from 10 s (bands at 222 k-points) to 19 s (bands at 1,567 k-points) on 16 vCPUs (AMD EPYC), summing to 62 s.", "BoltzTraP2, band interpolation and Boltzmann transport, 3 runs (6 atoms): from 14 s (4 bands, 222 irreducible k-points) to 27 s (5 bands, 1,567 irreducible k-points) on 4 vCPUs (AMD EPYC), summing to 57 s.", "Together these used 20 vCPU-minutes."]}}